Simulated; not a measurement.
{"formula": "Cd4BeSe5", "space_group": "I-4", "property": "Pockels effect", "method": {"name": "r²SCAN perturbation theory for χ⁽²⁾, the Raman tensors and the Born charges, and r²SCAN+rVV10 finite displacements for the vibrations at Γ, in a clamped cell at 0 K and at low optical frequency", "program": "The DFT code, with our own scripts for combining those by Veithen, Gonze and Ghosez's formula", "known_error": "In our tests on three crystals whose gaps in r²SCAN are under 1.5 eV, CdSe's r was 0.9 times the measured one, GaAs's 1.4 times, and CuCl's had the wrong sign."}, "notes": ["r is in Voigt's notation, with x, y and z along a, b and c. Symmetry gives the entries that aren't listed, and all change sign in the inverted crystal.", "Each largest value is over all polarisations of the light and directions of the field. The field's sense, which isn't given, is the one that makes r positive, and its parts' signs follow that.", "A field E changes the refractive index n by −n³rE/2.", "The remaining notes are on the crystal's structure and ground state.", "The gap in r²SCAN+rVV10 is typically 20 to 30% too narrow, by our tests."], "structure": {"cell": {"a": 9.291, "c": 5.929}, "sites": [["Cd", "8g", 0.1036, 0.2903, 0.4995], ["Be", "2a", 0, 0, 0], ["Se", "2c", 0, 0.5, 0.25], ["Se", "8g", 0.085, 0.8198, 0.7844]], "relaxed_in": "r²SCAN+rVV10", "starting_structure": "a calculated one, made by putting other elements into a structure from the Materials Project or the Crystallography Open Database and relaxing it with the learned potential PET-OMat"}, "values": {"largest_r_pm_per_V": 3.49, "largest_n3r_pm_per_V": 56.1, "largest_n3r_over_the_permittivity_along_the_field_pm_per_V": 5.75, "of_the_largest_r": {"light_polarised": "at θ = 54° from z and φ = 25° from x", "field": "at θ = 57° from z and φ = 27° from x", "electrons_part_pm_per_V": 2.67, "ions_part_pm_per_V": 0.82, "clamped_permittivity_along_the_field": 9.75, "vibrations_that_give_most": [{"frequency_cm-1": 77, "part_pm_per_V": 0.45, "kinetic_energy": "69% on Cd and 29% on Se"}, {"frequency_cm-1": 148, "part_pm_per_V": 0.36, "kinetic_energy": "67% on Se and 32% on Cd"}, {"frequency_cm-1": 157, "part_pm_per_V": 0.26, "kinetic_energy": "53% on Se and 45% on Cd"}]}, "r_pm_per_V": {"r41": -2.41, "r63": -2.28, "r51": -1.88, "r13": -1.86}, "electrons_parts_pm_per_V": {"r41": -1.79, "r63": -1.81, "r51": -1.45, "r13": -1.46}, "ions_parts_pm_per_V": {"r41": -0.62, "r63": -0.47, "r51": -0.43, "r13": -0.4}, "refractive_indices_for_light_polarised": {"across c": 2.52, "along c": 2.531}}, "ground_state": {"method": "r²SCAN+rVV10", "program": "dft", "energy_above_hull_meV_per_atom": 15, "magnetic_order": "none"}, "notes_on_the_results": {"notes": ["The electrons' response keeps r²SCAN's own gap, which is about 1.5 eV on its k-mesh, though a mesh can miss the band edges. The cell is clamped, as above its acoustic resonances, so the part that a piezoelectric strain adds is left out.", "The product n³r is largest for about the same light and field as r.", "The ratio of n³r to the clamped permittivity along the field is largest for about the same light and field as r."]}, "run_times": {"this_property": ["r²SCAN DFPT Raman tensors and χ⁽²⁾ with their ground state (10 atoms, 4×4×4 k-mesh, 8×8×8 k-mesh for the density and further k-points of its own for the field's response): 11 min on 16 vCPUs (AMD EPYC).", "r²SCAN+rVV10 finite-difference Γ-point phonons with their ground state (10 atoms, 96 k-points): 97 s on 16 vCPUs (AMD EPYC).", "r²SCAN DFPT permittivity and Born charges with their ground state (10 atoms, 96 k-points, 8×8×8 k-mesh for the density and further k-points of its own for the field's response): 92 s on 16 vCPUs (AMD EPYC).", "Together these used 3.9 vCPU-hours."]}}